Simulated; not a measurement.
{"material": "amorphous Hf₁O₁.₇₁N₀.₁₉ on monolayer WSe₂", "family": "amorphous insulators on monolayer channels", "design": {"channel": "WSe2", "host": "Hf", "guest": null, "share": 0.3, "nitrogen": 0.1}, "what": "one periodic stack of amorphous Hf₁O₁.₇₁N₀.₁₉ and monolayer WSe₂, with two interfaces", "formula": "Hf41W12H8N8O74Se24", "method": "A stack is periodic, with one perfect trigonal prismatic sheet of 12 formula units between the two faces of a film of the insulator. The film was melted and quenched alone by the learned potential PET-MAD, with every mass set to 25 u, and four hydrogens on each face, which extra anions balance (two H₂O in an oxide). Restraints kept it within 21 Å, the anions apart, and each hydrogen on an anion near its face. That potential, with D3's dispersion, laid the sheet on the film and set the stack's height. Then r²SCAN+rVV10 relaxed its atoms for up to about eight steps at Γ, and r²SCAN at one other k-point lined up the sheet and the film's middle by the potentials at their atoms. The insulator's edges are medians over 6 cells of the glass alone, which PET-MAD quenched and r²SCAN relaxed. They are from PBE0 with 1/ε∞ of exact exchange, in one snapshot of PET-MAD's zero-point and 300 K vibrations. The sheet is cut from the 2H crystal, as r²SCAN+rVV10 relaxes that. Its edges are the free sheet's in HSE06, each moved as spin–orbit coupling moves r²SCAN's. The code is our DFT code, but for the crystal, the spin–orbit shifts and the glass's ε∞, which are VASP's.", "check_against_measurements": {"summary": "This method failed its check, against 20 barriers for holes by photoemission on MoS₂ and WS₂ of one or more layers. A change of insulator was 1.31 eV off (root mean square), where 0.5 was allowed and predicting no change gives 1.28. The values were 1.0 eV off, and the worst, one each of TiO₂ and ZnO, 2.5 eV. Three changes of channel on silica were 0.95 eV off, against 0.57. Six conduction edges by internal photoemission were from 0.4 eV too low to 1.4 eV too high. These figures are from before hydrogen was tethered to the anions in the melt. The channel's gap, which the barrier for electrons subtracts, is unchecked, as are the density, the permittivity and the bonds.", "properties": {}}, "caveats": ["The barriers rest on the dipoles of the film's faces, which the potential and the assumed amount of hydrogen set, and the standard errors leave that out. The potential feels no long-range field, and nothing keeps a film unpolarised. So a stack's barriers are for the film's middle, between faces whose own can differ by 2 eV. An insulator that is grown on a sheet may meet it quite differently, and its screening of the sheet's gap isn't included.", "A stack has a gap if r²SCAN gives it over 0.3 eV at its one k-point. The others are averaged in, and the mean is unsound if they are the majority.", "By our own rule, a cell is partly crystallised if its cations' strongest Bragg peak is over half a perfect crystal's. Glassy ones have 0.15 to 0.4 of it, and some lie between.", "The hybrid's gaps of these glasses can miss those of real films by about 2 eV either way. Silica's is 9.9 eV against a measured 8.9 (Afanas'ev and Stesmans, 2000).", "The quick quench leaves defects in some films, such as molecules of water, or silicon with under four anions."], "this_stack": {"electron_barrier_ev": 1.36, "hole_barrier_ev": 2.174, "r2scan_gap_at_one_k_point_ev": 2.298}, "mean_of_all_stacks": {"electron_barrier_ev": 1.568, "hole_barrier_ev": 1.964, "percent_with_a_gap": 100.0}, "partly_crystallised": false, "strongest_bragg_peak_of_the_cations": 0.289, "closest_pair_across_without_hydrogen": {"atoms": "Se–O", "angstrom": 3.17}, "hydrogens_on_no_anion": 0, "quench_ps": 13.8, "structure_from_learned_potential": {"lattice_angstrom": [[11.424, 0.0, 0.0], [-5.712, 9.894, 0.0], [0.0, 0.0, 23.898]], "sites_fractional": [["W", 0.1563, 0.6598, 0.0631], ["Se", 0.8241, 0.3266, 0.9933], ["Se", 0.8234, 0.3272, 0.1325], ["W", 0.3235, 0.9937, 0.0628], ["Se", 0.9908, 0.6605, 0.9931], ["Se", 0.9898, 0.6602, 0.1324], ["W", 0.1559, 0.1591, 0.0626], ["Se", 0.824, 0.8275, 0.9931], ["Se", 0.8233, 0.8256, 0.1322], ["W", 0.3236, 0.4949, 0.0627], ["Se", 0.9895, 0.1597, 0.9935], ["Se", 0.991, 0.1608, 0.1325], ["W", 0.4905, 0.8276, 0.0634], ["Se", 0.1556, 0.493, 0.994], ["Se", 0.157, 0.4935, 0.1327], ["W", 0.4913, 0.3272, 0.0619], ["Se", 0.1572, 0.9932, 0.993], ["Se", 0.1571, 0.9939, 0.1325], ["W", 0.6574, 0.6606, 0.0627], ["Se", 0.3229, 0.3271, 0.9931], ["Se", 0.3246, 0.328, 0.1305], ["W", 0.8238, 0.9935, 0.0633], ["Se", 0.4906, 0.662, 0.9937], ["Se", 0.4905, 0.6601, 0.1325], ["W", 0.6568, 0.1605, 0.063], ["Se", 0.3238, 0.8265, 0.9935], ["Se", 0.3226, 0.8261, 0.1323], ["W", 0.8238, 0.4937, 0.0627], ["Se", 0.4903, 0.1595, 0.9929], ["Se", 0.49, 0.1616, 0.1317], ["W", 0.9905, 0.8271, 0.0628], ["Se", 0.658, 0.4943, 0.993], ["Se", 0.6566, 0.4933, 0.1321], ["W", 0.9899, 0.3265, 0.0632], ["Se", 0.6572, 0.9936, 0.9938], ["Se", 0.6571, 0.9942, 0.133], ["O", 0.7582, 0.836, 0.6106], ["O", 0.8097, 0.9336, 0.5047], ["N", 0.7225, 0.7407, 0.7837], ["O", 0.1029, 0.1101, 0.7972], ["O", 0.5677, 0.7106, 0.5104], ["O", 0.7951, 0.6443, 0.4709], ["O", 0.2664, 0.9606, 0.7696], ["O", 0.0579, 0.6381, 0.562], ["Hf", 0.7801, 0.309, 0.6011], ["Hf", 0.9651, 0.9015, 0.6371], ["Hf", 0.2557, 0.1324, 0.7356], ["Hf", 0.6827, 0.2252, 0.4738], ["O", 0.4204, 0.8346, 0.8124], ["Hf", 0.4401, 0.9549, 0.7505], ["O", 0.1508, 0.1013, 0.3409], ["Hf", 0.3485, 0.1143, 0.3004], ["N", 0.9422, 0.149, 0.4186], ["O", 0.7717, 0.1411, 0.6417], ["N", 0.5748, 0.897, 0.7031], ["O", 0.9763, 0.7718, 0.7846], ["Hf", 0.0961, 0.0896, 0.4272], ["Hf", 0.6269, 0.3354, 0.3469], ["O", 0.175, 0.4106, 0.7596], ["O", 0.1912, 0.2263, 0.6815], ["Hf", 0.1933, 0.2219, 0.5821], ["Hf", 0.4198, 0.0925, 0.6047], ["O", 0.6606, 0.522, 0.3474], ["O", 0.4167, 0.2697, 0.3604], ["Hf", 0.3073, 0.6401, 0.8008], ["O", 0.8395, 0.3894, 0.3185], ["O", 0.6191, 0.55, 0.7095], ["Hf", 0.1495, 0.837, 0.5552], ["O", 0.8748, 0.3332, 0.4371], ["O", 0.839, 0.1974, 0.5343], ["Hf", 0.484, 0.834, 0.5026], ["O", 0.9064, 0.5728, 0.3988], ["Hf", 0.4203, 0.3489, 0.4405], ["O", 0.2254, 0.0308, 0.4471], ["O", 0.5421, 0.2353, 0.2793], ["O", 0.2829, 0.5568, 0.8745], ["N", 0.3721, 0.9845, 0.3584], ["O", 0.5793, 0.915, 0.579], ["O", 0.174, 0.9241, 0.2778], ["Hf", 0.5414, 0.9729, 0.373], ["O", 0.6915, 0.3535, 0.6613], ["O", 0.1231, 0.3491, 0.5634], ["O", 0.7364, 0.0335, 0.3459], ["Hf", 0.0095, 0.2833, 0.4872], ["N", 0.4145, 0.1271, 0.6873], ["O", 0.1014, 0.8255, 0.6413], ["Hf", 0.8646, 0.2362, 0.3593], ["O", 0.247, 0.0713, 0.5764], ["O", 0.6398, 0.5678, 0.5732], ["O", 0.345, 0.6613, 0.5632], ["O", 0.9654, 0.8328, 0.5582], ["O", 0.039, 0.3003, 0.3171], ["Hf", 0.3244, 0.4316, 0.6977], ["O", 0.6188, 0.1422, 0.7556], ["O", 0.8023, 0.4086, 0.5273], ["O", 0.912, 0.7171, 0.3123], ["O", 0.0386, 0.3147, 0.8736], ["O", 0.5078, 0.5178, 0.8741], ["O", 0.8424, 0.9597, 0.7023], ["N", 0.9132, 0.9809, 0.2537], ["O", 0.9548, 0.5848, 0.7089], ["Hf", 0.7915, 0.0219, 0.5799], ["Hf", 0.7547, 0.0785, 0.7234], ["Hf", 0.8162, 0.6123, 0.7465], ["O", 0.4336, 0.5949, 0.7578], ["N", 0.4072, 0.3282, 0.7558], ["O", 0.5889, 0.1809, 0.5569], ["O", 0.4196, 0.7716, 0.4197], ["Hf", 0.432, 0.7953, 0.6392], ["Hf", 0.7608, 0.7373, 0.5329], ["O", 0.3417, 0.5104, 0.3209], ["Hf", 0.4689, 0.6594, 0.3695], ["O", 0.2768, 0.2413, 0.2587], ["O", 0.8413, 0.7428, 0.6855], ["O", 0.0734, 0.9613, 0.7119], ["Hf", 0.9499, 0.5545, 0.4789], ["O", 0.4746, 0.5316, 0.4246], ["O", 0.3424, 0.8984, 0.6011], ["Hf", 0.242, 0.8723, 0.4259], ["O", 0.2239, 0.2962, 0.4122], ["Hf", 0.9856, 0.5893, 0.3194], ["O", 0.6818, 0.4417, 0.7894], ["Hf", 0.1238, 0.7938, 0.7237], ["O", 0.4879, 0.6479, 0.645], ["Hf", 0.2831, 0.8143, 0.2924], ["Hf", 0.0292, 0.2394, 0.8008], ["O", 0.4548, 0.8079, 0.3149], ["Hf", 0.2166, 0.3167, 0.3269], ["Hf", 0.0108, 0.9226, 0.3066], ["Hf", 0.6601, 0.748, 0.6932], ["O", 0.8502, 0.057, 0.7971], ["O", 0.5855, 0.3203, 0.4449], ["O", 0.1403, 0.6267, 0.7705], ["Hf", 0.5765, 0.2896, 0.7266], ["O", 0.9161, 0.2814, 0.7422], ["O", 0.1591, 0.7264, 0.363], ["O", 0.9363, 0.9018, 0.3926], ["O", 0.359, 0.3903, 0.6204], ["O", 0.2178, 0.5322, 0.6628], ["O", 0.3957, 0.9885, 0.2424], ["O", 0.9703, 0.4198, 0.6303], ["O", 0.3665, 0.3564, 0.5204], ["O", 0.1283, 0.6459, 0.2616], ["O", 0.6744, 0.7712, 0.3818], ["O", 0.6556, 0.1868, 0.3828], ["O", 0.3062, 0.8009, 0.7004], ["O", 0.9895, 0.0788, 0.6049], ["Hf", 0.1446, 0.5284, 0.5793], ["Hf", 0.9275, 0.927, 0.7714], ["Hf", 0.5403, 0.5102, 0.7933], ["O", 0.3267, 0.8748, 0.4988], ["O", 0.0968, 0.1607, 0.5043], ["Hf", 0.0452, 0.468, 0.7116], ["Hf", 0.4622, 0.5413, 0.5637], ["O", 0.0891, 0.4902, 0.4911], ["N", 0.6245, 0.0045, 0.4563], ["O", 0.0737, 0.7607, 0.4731], ["Hf", 0.7956, 0.676, 0.389], ["Hf", 0.7789, 0.9608, 0.4229], ["H", 0.8172, 0.925, 0.2396], ["H", 0.4912, 0.0299, 0.2355], ["H", 0.3244, 0.2966, 0.2266], ["H", 0.9419, 0.08, 0.2496], ["H", 0.5524, 0.5145, 0.9078], ["H", 0.1177, 0.4009, 0.8836], ["H", 0.3545, 0.5403, 0.8873], ["H", 0.6934, 0.77, 0.8191]]}, "structure_after_r2scan": {"lattice_angstrom": [[11.424, 0.0, 0.0], [-5.712, 9.894, 0.0], [0.0, 0.0, 23.898]], "sites_fractional": [["W", 0.0803, 0.6544, 0.0662], ["Se", 0.7476, 0.3221, 0.9963], ["Se", 0.7482, 0.3209, 0.1366], ["W", 0.2478, 0.9882, 0.0657], ["Se", 0.9135, 0.6542, 0.9965], ["Se", 0.9149, 0.6554, 0.1368], ["W", 0.0801, 0.1548, 0.0654], ["Se", 0.7468, 0.8204, 0.996], ["Se", 0.7471, 0.8214, 0.1364], ["W", 0.2468, 0.489, 0.0657], ["Se", 0.9134, 0.1544, 0.9955], ["Se", 0.9138, 0.155, 0.1354], ["W", 0.4136, 0.8216, 0.0663], ["Se", 0.0803, 0.4886, 0.9958], ["Se", 0.0802, 0.4877, 0.1361], ["W", 0.4125, 0.3206, 0.0662], ["Se", 0.0802, 0.9875, 0.996], ["Se", 0.0816, 0.9886, 0.1352], ["W", 0.5805, 0.6556, 0.0669], ["Se", 0.2472, 0.3221, 0.9957], ["Se", 0.2453, 0.3222, 0.1352], ["W", 0.7479, 0.9876, 0.0657], ["Se", 0.415, 0.6561, 0.9968], ["Se", 0.4127, 0.6549, 0.1366], ["W", 0.5809, 0.1557, 0.0662], ["Se", 0.2472, 0.8209, 0.9959], ["Se", 0.2463, 0.821, 0.1358], ["W", 0.7486, 0.4881, 0.0671], ["Se", 0.4143, 0.1553, 0.996], ["Se", 0.4134, 0.1548, 0.1358], ["W", 0.9134, 0.8209, 0.0663], ["Se", 0.5818, 0.4881, 0.9984], ["Se", 0.5798, 0.4874, 0.1366], ["W", 0.9142, 0.3216, 0.0657], ["Se", 0.5805, 0.9884, 0.9963], ["Se", 0.5823, 0.9884, 0.1353], ["O", 0.7798, 0.8385, 0.6093], ["O", 0.8318, 0.9344, 0.5035], ["N", 0.7429, 0.7426, 0.7822], ["O", 0.1239, 0.1119, 0.7955], ["O", 0.5905, 0.7118, 0.5103], ["O", 0.817, 0.645, 0.4702], ["O", 0.2885, 0.9619, 0.7685], ["O", 0.0802, 0.6408, 0.5606], ["Hf", 0.801, 0.3096, 0.6005], ["Hf", 0.9867, 0.9049, 0.636], ["Hf", 0.2761, 0.1349, 0.7349], ["Hf", 0.7043, 0.225, 0.4731], ["O", 0.4381, 0.8286, 0.8112], ["Hf", 0.4604, 0.9515, 0.7507], ["O", 0.1753, 0.1047, 0.339], ["Hf", 0.3716, 0.1173, 0.2996], ["N", 0.9634, 0.1486, 0.4172], ["O", 0.7923, 0.1415, 0.6407], ["N", 0.5956, 0.8966, 0.7016], ["O", 0.9948, 0.7708, 0.782], ["Hf", 0.1207, 0.0935, 0.425], ["Hf", 0.6501, 0.3364, 0.3462], ["O", 0.1955, 0.4128, 0.7587], ["O", 0.2115, 0.2287, 0.6812], ["Hf", 0.2137, 0.2236, 0.58], ["Hf", 0.4401, 0.0954, 0.6034], ["O", 0.68, 0.5227, 0.3483], ["O", 0.4403, 0.2679, 0.3608], ["Hf", 0.3222, 0.6335, 0.8006], ["O", 0.858, 0.3896, 0.3181], ["O", 0.6378, 0.5531, 0.7079], ["Hf", 0.1708, 0.8396, 0.5541], ["O", 0.8968, 0.3327, 0.4361], ["O", 0.861, 0.199, 0.5334], ["Hf", 0.5048, 0.8338, 0.5017], ["O", 0.928, 0.5715, 0.3981], ["Hf", 0.4446, 0.3523, 0.4392], ["O", 0.2479, 0.0335, 0.4471], ["O", 0.5653, 0.2372, 0.2783], ["O", 0.2838, 0.5503, 0.8749], ["N", 0.3937, 0.9851, 0.3579], ["O", 0.5997, 0.9158, 0.5778], ["O", 0.1961, 0.9267, 0.2768], ["Hf", 0.5624, 0.9724, 0.372], ["O", 0.7173, 0.3558, 0.6627], ["O", 0.1431, 0.35, 0.5621], ["O", 0.7583, 0.0337, 0.3451], ["Hf", 0.0309, 0.285, 0.4859], ["N", 0.4356, 0.1293, 0.6858], ["O", 0.1237, 0.8288, 0.64], ["Hf", 0.8864, 0.2378, 0.3584], ["O", 0.2667, 0.0726, 0.575], ["O", 0.6614, 0.5684, 0.5729], ["O", 0.3657, 0.6616, 0.5619], ["O", 0.9856, 0.8331, 0.5574], ["O", 0.0658, 0.316, 0.3198], ["Hf", 0.3468, 0.4332, 0.6966], ["O", 0.638, 0.1395, 0.7556], ["O", 0.8248, 0.4095, 0.5269], ["O", 0.9353, 0.7166, 0.3121], ["O", 0.0528, 0.3081, 0.8731], ["O", 0.5145, 0.5268, 0.8709], ["O", 0.8647, 0.9625, 0.7007], ["N", 0.9277, 0.9821, 0.2578], ["O", 0.9777, 0.5876, 0.7059], ["Hf", 0.8109, 0.0226, 0.5785], ["Hf", 0.7762, 0.0799, 0.7224], ["Hf", 0.8363, 0.6118, 0.7431], ["O", 0.452, 0.5947, 0.757], ["N", 0.4286, 0.3304, 0.7544], ["O", 0.6108, 0.1818, 0.5563], ["O", 0.4486, 0.7723, 0.4185], ["Hf", 0.4507, 0.7946, 0.6382], ["Hf", 0.7821, 0.7377, 0.5323], ["O", 0.3706, 0.5097, 0.3188], ["Hf", 0.496, 0.6604, 0.367], ["O", 0.3079, 0.2499, 0.2574], ["O", 0.8621, 0.7448, 0.6837], ["O", 0.0946, 0.9627, 0.7107], ["Hf", 0.9699, 0.5562, 0.4784], ["O", 0.4959, 0.5353, 0.4248], ["O", 0.3646, 0.9018, 0.5993], ["Hf", 0.2618, 0.8738, 0.4248], ["O", 0.2479, 0.2989, 0.4102], ["Hf", 0.0083, 0.5888, 0.3183], ["O", 0.7017, 0.4438, 0.7874], ["Hf", 0.1454, 0.7963, 0.7225], ["O", 0.5087, 0.6488, 0.6434], ["Hf", 0.3051, 0.8163, 0.2913], ["Hf", 0.0491, 0.2399, 0.7997], ["O", 0.476, 0.8087, 0.3139], ["Hf", 0.238, 0.3193, 0.3252], ["Hf", 0.0332, 0.9235, 0.3056], ["Hf", 0.6804, 0.7497, 0.6914], ["O", 0.8707, 0.0574, 0.7954], ["O", 0.6091, 0.3231, 0.4451], ["O", 0.1606, 0.6279, 0.7687], ["Hf", 0.5973, 0.2876, 0.7263], ["O", 0.9369, 0.2831, 0.7406], ["O", 0.1808, 0.7265, 0.3621], ["O", 0.9614, 0.9039, 0.3903], ["O", 0.3795, 0.3907, 0.6192], ["O", 0.2398, 0.5357, 0.6614], ["O", 0.4196, 0.9911, 0.2424], ["O", 0.9913, 0.4212, 0.6287], ["O", 0.3881, 0.3579, 0.519], ["O", 0.1503, 0.6485, 0.2603], ["O", 0.7001, 0.773, 0.3797], ["O", 0.6763, 0.187, 0.3824], ["O", 0.3269, 0.8034, 0.6986], ["O", 0.0104, 0.081, 0.6032], ["Hf", 0.1649, 0.5292, 0.5778], ["Hf", 0.9476, 0.9281, 0.77], ["Hf", 0.5616, 0.5127, 0.7925], ["O", 0.3466, 0.8723, 0.4969], ["O", 0.1193, 0.1631, 0.5023], ["Hf", 0.0662, 0.4694, 0.7098], ["Hf", 0.4841, 0.5422, 0.5626], ["O", 0.1102, 0.4921, 0.49], ["N", 0.647, 0.0061, 0.4561], ["O", 0.0932, 0.7629, 0.4718], ["Hf", 0.8205, 0.6763, 0.3878], ["Hf", 0.8015, 0.9615, 0.4218], ["H", 0.8362, 0.9657, 0.2718], ["H", 0.5162, 0.0407, 0.2368], ["H", 0.3714, 0.3164, 0.2315], ["H", 0.9545, 0.0427, 0.2237], ["H", 0.5521, 0.5289, 0.9072], ["H", 0.1289, 0.3969, 0.8836], ["H", 0.3572, 0.5369, 0.888], ["H", 0.7118, 0.7747, 0.8161]]}, "definitions": "The barrier for holes is the channel's valence edge less the insulator's, and that for electrons is the insulator's conduction edge less the channel's. By our own rule, the glass's valence edge passes over one filled level for every 20 anions, which in oxides usually puts it 0.2 to 0.7 eV under the highest, and with nitrogen can put it further. Its conduction edge passes over up to as many empty levels that are spread over fewer than ten atoms.", "run_times": ["r²SCAN and HSE06 on the channel in our DFT code, 2 runs (3 to 12 atoms): 24 to 45 s each on 16 vCPUs (AMD EPYC, Intel Xeon).", "melt, quench and vibrations of the glass with PET-MAD, 6 runs (99 atoms): 1,754 to 2,446 s each on 4 vCPUs (AMD EPYC).", "r²SCAN relaxation of the glass in our DFT code, 6 runs (99 atoms): 129 to 827 s each on 16 vCPUs (AMD EPYC, Intel Xeon).", "levels of the glass in our DFT code, once with HSE06 and twice with dielectric-dependent PBE0, 6 runs (99 atoms): 423 to 873 s each on 16 vCPUs (AMD EPYC, Intel Xeon).", "melt and quench of the film with PET-MAD, 16 runs (131 atoms): 1,026 to 1,591 s each on 4 vCPUs (AMD EPYC, Intel Xeon).", "relaxation of the sheet on the film with PET-MAD and D3, 16 runs (167 atoms): 331 to 886 s each on 4 vCPUs (AMD EPYC).", "r²SCAN+rVV10 relaxation of the stack in our DFT code, 16 runs (167 atoms): 111 to 296 s each on 16 vCPUs (AMD EPYC, Intel Xeon)."]}